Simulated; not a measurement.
{"formula": "Tl3PbMn2Cl9", "space_group": "P-3m1", "property": "refractive index and optical absorption", "method": {"name": "r²SCAN+U+rVV10 by independent particles, moved to HSE06's gap, without excitons, local fields, phonons or spin–orbit coupling", "program": "dft", "known_error": "We have no test on magnets, and in our tests on 54 other crystals with direct gaps over 1.2 eV, it missed the refractive index measured below the gap by 3% on average."}, "notes": ["In a magnet one shift for all transitions is crude, and those within an ion's own shell, which colour many such crystals, are missing. If p, d or f levels of Tl and Pb form a band edge, spin–orbit coupling mixes them, which can brighten a weak or forbidden transition, though not one that parity forbids.", "Spin–orbit coupling, which is left out, narrows the band gap by an estimated 0.37 eV, and may move the onsets by as much.", "The onsets share the error of HSE06's gap. In our tests on 44 magnetic insulators of 3d metals, HSE06 missed the measured gap, mostly an edge of absorption, by 0.7 eV on average, and was usually too wide.", "The remaining notes are on the crystal's structure and ground state.", "In our tests on five chlorides and bromides, the gap in r²SCAN with a U was up to 1.5 eV too narrow.", "With spin–orbit coupling a gap in r²SCAN+U+rVV10 is usually too narrow, so it needn't be nearer the real one than the gap without.", "r²SCAN+U+rVV10 can choose the wrong magnetic order, or give one to a crystal that really has none."], "caution": "The crystal's structure or ground state is in some doubt; see the notes after the results.", "structure": {"cell": {"a": 7.183, "c": 9.444}, "sites": [["Tl", "1a", 0, 0, 0], ["Tl", "2d", "1/3", "2/3", 0.27], ["Pb", "1b", 0, 0, 0.5], ["Mn", "2d", "1/3", "2/3", 0.8411], ["Cl", "3e", 0.5, 0, 0], ["Cl", "6i", 0.1688, 0.8312, 0.6984]], "relaxed_in": "r²SCAN+U+rVV10 (U = 1.7 eV on Mn)", "starting_structure": "a calculated one from the Alexandria database"}, "values": {"refractive_index_at_long_wavelengths": 1.97, "electronic_permittivity": 3.88, "refractive_index_at_589_nm": 2.03, "refractive_index_at_589_nm_by_polarisation": {"across c": 2.02, "along c": 2.05}, "birefringence_at_long_wavelengths": 0.027, "birefringence_at_589_nm": 0.03, "abbe_number": 23, "onset_of_direct_absorption_at_1_per_μm_eV": 4.43, "onset_above_band_gap_eV": 0.13, "onset_of_direct_absorption_at_10_per_μm_eV": 4.95, "direct_absorption_at_589_nm_per_μm": 0, "efficiency_of_an_ideal_solar_cell_0.5_μm_thick_by_direct_absorption_percent": 0.0}, "ground_state": {"method": "r²SCAN+U+rVV10", "program": "dft", "energy_above_hull_meV_per_atom": 57, "magnetic_order": "antiferromagnetic"}, "notes_on_the_results": {"notes": ["Every transition is moved up by 0.66 eV, which makes the least direct gap 4.39 eV, as in HSE06. The band gap in HSE06 is 4.30 eV, and without phonons nothing is absorbed between the two.", "The transition across r²SCAN+U+rVV10's least direct gap, at L, is forbidden or nearly so: its Kane energy 2|p|²/m is under 0.01 eV. The first transition at that point whose mean Kane energy is 1 eV or more lies 1.10 eV higher.", "The polarisations' onsets lie close together: their spread, from where one reaches 1 per μm to where all do, is 0.03 eV.", "Up to 11 eV, the mean ε₂, smoothed by 0.1 eV, has a peak of 7.3 at 6.9 eV.", "The remaining notes are on the crystal's structure and ground state.", "In rougher runs, whose k-points may differ, another magnetic order lies only 2.5 meV per Mn above the one that is given, and has a gap in r²SCAN+U+rVV10 that is about 0.5 eV narrower."]}, "run_times": {"this_property": ["HSE06 single point with band energies (15 atoms, 18 k-points, bands at 2 k-points, spin-polarised): 61 s on 16 vCPUs (Intel Xeon).", "r²SCAN+U+rVV10 single point with independent-particle optics (15 atoms, 108 k-points, 158 bands, k·p interpolation between the k-points, spin-polarised): 83 s on 16 vCPUs (Intel Xeon).", "r²SCAN+U+rVV10 single point with independent-particle optics (15 atoms, 108 k-points, 1 k-point for the optics, 47 empty bands, spin-polarised): 78 s on 16 vCPUs (Intel Xeon).", "Together these used 59 vCPU-minutes."]}}